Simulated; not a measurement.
{"fragment": "H", "formula": "H", "covered_by": "O*, 18 in the cell, or 14.5 a nm²", "face": "tetragonal MoSi₂(112)", "about": "Part of a network of reactions for the thermal atomic layer deposition of MoSi2 on itself. The slab was cut from the crystal at rev-vdW-DF2's lattice (a = 3.215, c = 7.867 Å), and is 8.3 Å thick, with its lowest 57% of atoms held and Si outermost. In rev-vdW-DF2 it had the lowest surface energy of 19 endings of 9 low-index faces that aren't polar, each in its smallest cell, at chemical potentials midway between those of the film's equilibria with its two neighbouring solids. In rev-vdW-DF2's tests of this slab with Cl, CO and an adatom, a finer k-mesh than the energies' moved an energy of adsorption by up to 0.02 eV (1.8%), a wider cell (where the site was the same) by 0.03 eV (2.3%), and more held layers by 0.09 eV (7.4%), where the percentages are of those energies' mean size. Its outer atoms shift off their symmetric places, in patterns that lie within 0.02 eV a cell of one another. The film is taken to be this form of the crystal, though it may grow in another, or be amorphous.", "method": "Plane-wave PAW DFT in our DFT code. rev-vdW-DF2 made the structures and vibrations, from starts that learned potentials proposed, and r²SCAN+rVV10, optB88-vdW and RPBE are single points on those structures. optB88-vdW is close kin to rev-vdW-DF2, so their agreement shows little. RPBE has no dispersion, so it binds large fragments too weakly, to the slab and to each other. A star marks what is adsorbed. Energies are electronic, with no zero-point energy unless they say so. PET-MAD ran with D3 dispersion. The slab is Mo24Si60, with its lowest 48 atoms held, in a cell of 1.24 nm² by 22.5 Å, with a dipole correction. Its k-mesh is 2×2 shifted for structures and 3×3 for energies, which are extrapolated from a Gaussian smearing of 0.2 eV. Each energy had a search for lower electronic states. rev-vdW-DF2's also tested for a magnet, and the other methods have spin only where it found one. In a bond or a structure the slab's atoms are marked (s) and the layer's (l), and z is from the slab's highest atom under the layer alone. Atoms count as bonded within 1.22 times the sum of their covalent radii plus 0.1 Å, and hollows of different stacking aren't told apart. Wavenumbers are with the slab held still, so by the reduced mass the stretch of a bond to one of its atoms is too low, by up to about half where that atom is much the lighter. The layer is held still too, so the stretch of a heavy atom's bond to one of its light atoms can be several times too low. The layer's copies are spectators, and whatever the equation names is added to them. Every structure has that same count, which stay whole on the slab but are arranged anew, and its energy is taken against the layer alone, as its own search arranged it, which needn't be the lowest way. What is added can squeeze the spectators into the rest of a small cell, which can cost more than on a wide face at this coverage. Only a metal atom that is added, bare or in a complex, may bond to spectators, and not if one of its ligands is their like. Any other bond to one counts as another species, and so as another step. Whether such a layer would form, or last at a process's temperature, isn't tested here.", "the_layer_alone_in_rev-vdW-DF2": {"copies_by_their_bonds": {"O to 2 Si": 11, "O to 1 Mo and 2 Si": 6, "O to 1 Mo and 1 Si": 1}, "it_rebuilds_the_face": "It moves atoms of the slab by up to about 1.6 Å."}, "known_errors": ["Against 9 binding energies of H, O and small molecules on Ru, Rh and Ir, derived from measurements, the mean absolute error was 0.33 eV (29% of the mean size) in rev-vdW-DF2, 0.49 (43%) in r²SCAN+rVV10, 0.33 (29%) in optB88-vdW and 0.29 (25%) in RPBE. In rev-vdW-DF2, all of them were too strong. RPBE's error is mostly that of NH₃ and two alkanes, which it binds too weakly or not at all. In rev-vdW-DF2, 7 differences between them of over 0.2 eV (0.61 on average) were 25% off, and 100% had the right sign. So rev-vdW-DF2 missed our pass mark (0.2 eV and 25%, with differences under 50% off and 85% right in sign). Trends between faces are barely tested. No measured case had a halogen, a precursor or a large ligand, or was on Mo or a compound.", "That check is of clean faces. Among spectators only two values were checked, water's binding among O on Ru and CO's barrier to burning among O on Rh (with 0.44 of a layer, against the measured 0.5), and the mean absolute error was 0.18 eV (20% of the mean size) in rev-vdW-DF2, 0.33 (37%) in r²SCAN+rVV10, 0.18 (21%) in optB88-vdW and 0.27 (30%) in RPBE. These are too few for a pass.", "A lower arrangement may exist. A fragment that is no step's reactant has seldom had such a start.", "Of 161 random states and tops on covered faces, a search twice as long from another seed found one lower by over 0.1 eV for 29 (18%), by 1.12 eV at most, and only a higher one for 25. It found one for 1 of the 2 that had none.", "In 14 random cases with no spin in the narrower cells, VASP's r²SCAN+rVV10 gave the saddles' heights over their two ends within 0.008 eV of this program's on average (1.0% of their mean size), and 0.04 eV at worst."], "search": "The learned potential PET-MAD relaxed 56 starts, and then 32 changes to the lowest. Some were set aside, as one of the slab's atoms left its site (7 starts); it bonded to a spectator (1 start). Another learned potential relaxed the lowest again. DFT relaxed 5 of the proposed structures.", "reaction": "0.5 H2(g) → H*", "its_energy_eV": {"covered": {"rev-vdW-DF2": -0.59, "r²SCAN+rVV10": -0.57, "optB88-vdW": -0.68, "RPBE": -0.46, "range": "0.22 eV, 38% of their mean size (0.11 eV without RPBE)", "signs": "agree"}, "clean": {"rev-vdW-DF2": -0.52, "r²SCAN+rVV10": -0.62, "optB88-vdW": -0.54, "RPBE": -0.47}}, "rise_from_the_clean_face_eV": {"rev-vdW-DF2": -0.07, "r²SCAN+rVV10": 0.05, "optB88-vdW": -0.14, "RPBE": 0.01, "range": "0.19 eV, of values near zero (0.19 eV without RPBE)", "signs": "differ"}, "in_rev-vdW-DF2": {"bonded": "H to 1 Mo and 1 Si", "bonded_on_the_clean_face": "H to 1 Si", "bonds_to_the_slab_Å": {"H1–Si(s)": [1.57], "H1–Mo(s)": [1.89]}, "bader_charge_e": -0.65, "work_function_eV": {"the_layer_alone": 6.2, "with_it": 6.08}, "wavenumbers_cm-1": "693 1135 1835", "to_the_nearest_spectators_Å": ["H1–O(l) 2.48", "H1–O(l) 2.49", "H1–O(l) 2.63"], "structure_Å": "H1 0.00 0.00 -1.24; Mo(s) -1.63 0.15 -2.20; Si(s) 0.20 -0.06 0.31; O(l) 1.53 -1.00 0.43; O(l) 0.39 1.49 0.71; O(l) -1.12 -0.67 1.04"}, "notes_on_the_results": {"doubts": ["H*, with the layer, moves an atom of the slab by about 2.07 Å, so it doesn't simply lie on the face as that was cut."]}, "run_times": ["a search for a fragment's layers with the learned potential PET-MAD (105 atoms): 2,355 s on 16 vCPUs (AMD EPYC).", "anneals by molecular dynamics, and relaxations with a learned potential, and not DFT (102 atoms): 101 s on one shared H100.", "relaxations with a learned potential, and not DFT, 2 runs (102 to 103 atoms): 1 to 2 s each on one shared H100.", "rev-vdW-DF2 relaxation of a slab in our DFT code, 9 runs (102 to 103 atoms): 59 to 182 s each on 16 vCPUs (AMD EPYC, Intel Xeon).", "rev-vdW-DF2 single point on a slab in our DFT code, with a search for lower electronic states, 4 runs (102 to 103 atoms): 20 to 275 s each on 16 vCPUs (AMD EPYC).", "a search for a fragment's poses with the learned potential PET-MAD (85 atoms): 53 s on 16 vCPUs (AMD EPYC).", "a search for a fragment's poses among spectators with the learned potential PET-MAD (103 atoms): 349 s on 16 vCPUs (AMD EPYC).", "r²SCAN+rVV10 single point on a slab in our DFT code, with a search for lower electronic states, 2 runs (102 to 103 atoms): 99 to 393 s each on 16 vCPUs (AMD EPYC, Intel Xeon).", "optB88-vdW single point on a slab in our DFT code, with a search for lower electronic states, 2 runs (102 to 103 atoms): 46 to 81 s each on 16 vCPUs (AMD EPYC, Intel Xeon).", "RPBE single point on a slab in our DFT code, with a search for lower electronic states, 2 runs (102 to 103 atoms): 32 to 66 s each on 16 vCPUs (AMD EPYC, Intel Xeon).", "rev-vdW-DF2 force constants of an adsorbate by finite differences in our DFT code (103 atoms): 82 s on 16 vCPUs (AMD EPYC)."]}